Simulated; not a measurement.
{"subject": "A step of wet etching: the Si–N bond of Si(SiH₃)₃–NHSiH₃, attacked in water by water, with 3 further water molecules", "context": "The cluster is a free molecule that stands for one site of silicon-rich nitride, with no lattice to hold it. The etchant is met in rinses and every aqueous bath. Clusters and etchants are crossed systematically, so this needn't be a workable etch, and one step's rate isn't a film's etch rate.", "cluster_smiles": "[SiH3][Si:1]([SiH3])([SiH3])[NH:2][SiH3]", "etchant_smiles": "[OH2:3]", "numbered_atoms": "1 is the centre, 2 leaves it, and 3 or an atom like it attacks. Protons on N, O, S and halogens are free to move, so the names are of the starting forms.", "total_charge": 0, "method": {"search": "A learned potential (OrbMol-v2), with a correction for the solvent that we fitted to DFT, searched at random for the complexes, intermediates and saddles, with protons passing directly or by way of the other molecules. It kept only paths on which the named etchant breaks the named bond, though a water may bind the centre too, and which leave the cluster's other bonds whole. So an attack by another of the molecules, on another bond or on a capping group may be faster. Most of that search ran on a quicker network that we taught to copy the potential, which then refined the lowest. All structures are closed shells, so no path by way of radicals, or of the solid's own electrons and holes, was searched.", "structures_and_vibrations": "B3LYP-D4 in PySCF, in a C-PCM continuum of water with SMD's radii (but at least 2 Å for metals), then converged the lowest candidates, followed each saddle downhill to both its ends by relaxations in short steps, and gave the vibrations, by differences of its forces. Its basis is def2-SVP on H to F, and def2-TZVP on heavier atoms without the main groups' f functions, with diffuse functions on N, chalcogens and halogens. Every structure, vibration and energy here is from DFT or beyond. ", "energies": "Final energies are single points by PySCF, in the def2-TZVPD basis with density fitting, in SMD's continuum of water at 25 °C, with SMD18's radii for Br and I and at least 2 Å for each metal. Elements past Kr have def2's scalar-relativistic core potentials, and there is no other relativity, no spin–orbit coupling and no counterpoise correction. The second continuum is C-PCM, with 1.2 times the van der Waals radii (1.32 Å for H, and at least 2.4 Å for metals) and no surface tensions. The values in a vacuum are on the same structures. There most ions with two or more negative charges don't bind their last electrons, which only the basis holds in. CCSD(T) is a composite estimate of its basis limit in a vacuum, with ωB97M-V's solvation energy added: Hartree–Fock in quadruple zeta, MP2's correlation extrapolated from triple and quadruple zeta (both by PySCF), and Psi4's DLPNO-CCSD(T) less its local MP2 in triple zeta, with its normal cut-offs, but for a tight one on pairs and looser ones on triples. The bases are jun-cc-pV(n+d)Z for H, B to F and Al to Cl, cc-pwCVnZ for the d block, and aug-cc-pwCVnZ less its highest diffuse shell for the heavier p block, with core potentials from Cu on. The d block's outer cores and the heavier p block's d shells are correlated, and other cores are frozen. On 14 small reactions of ours, the local approximation was 0.014 eV (0.6% of their mean size) from canonical CCSD(T) on average, and at most 0.04 eV (3%), and bound every complex a little too weakly.", "charges_and_bond_orders": "Charges, Wiberg's bond orders (both in intrinsic atomic orbitals) and frontier levels are ωB97M-V's in SMD. Atoms are numbered by their lines in that point's own structure, and angles are in degrees.", "free_energies": "A free energy adds to each method's energy the zero-point and thermal terms of a rigid rotor and harmonic oscillator, with Grimme's free-rotor entropy for soft modes, at 1 mol/L. Each state is the lowest arrangement that was found for it, with no symmetry number or entropy of conformers, so values are for one bond. Changes of conformer and of hydrogen bonds, the moves of protons away from an intermediate's centre or within the reactants' and products' complexes, and a metal's uptake of water are all taken to be fast.", "barriers_and_rates": "The barrier is the largest rise in free energy along the path, from the separate reactants, their complex, or any intermediate that is reached before that rise's top. B3LYP-D4, with estimated thermal terms, judges which minima off the path are so reached. But where such a minimum seemed deep enough to raise the barrier, and its way in lay within about 30 kJ/mol of that top, ωB97M-V at 25 °C settles it for all methods. Every method's barrier is along the path that is lowest by ωB97M-V, which needn't be its own lowest. Rates are Eyring's, with no tunnelling or recrossing. The continuum is that of pure water at 25 °C at every temperature, which is a rough stand-in for a hot or concentrated bath, and its own entropy is counted in the energy. Bringing molecules together costs a gas's entropy here, so a barrier from the separate reactants probably grows too fast with temperature, by roughly 15 kJ/mol in 100 K, and these rates give no reliable activation energy."}, "known_errors": "These calculations missed their check against measurements, in every method. On 31 measured rates of molecules in water, ωB97M-V's barriers are 13 kJ/mol (17%) off on average, which is over a hundredfold in rate. It orders 49 of 53 clearly different pairs of molecules' rates rightly, but its differences are about as far off as the measured ones are large. Against 19 etch rates of Si, Ge and their compounds, each taken as one site's barrier, it's 27 kJ/mol (30%) off, and orders only 16 of 21 clear pairs rightly, so it doesn't predict selectivities. Its 22 activation energies are 30 kJ/mol (51%) too low on average. No molecule tested an oxidation, fluoride's attack on Si, or any bond of Si or Ge but Si–O, and nothing tested HfO₂, ZrO₂, a low-k film or any III–V compound but AlN. For Si–N bonds, ωB97M-V's barriers are 38 kJ/mol (40%) too low on average against six etch rates of silicon nitride, and they wrongly make it faster than silica in dilute HF. In our own tests, three new searches in place of the one, with an earlier and less thorough way of following them up, moved 102 barriers by 4 kJ/mol (6%) on average, 13 of them by over 10, and by at most 26. Converging and vibrating the structures again in a triple-zeta basis on every atom moved 21 smaller cases' barriers by 1.2 kJ/mol (1.4%) on average, and by at most 4. The forces leave out the grid's response. Adding it, on a finer grid, moved 34 structures' free energies by 0.3 kJ/mol on average (0.4% of a typical barrier), and by at most 3.", "separate_reactants": {"about": "The zero of every level is the cluster alone at 1 mol/L, and the etchant together with its waters at 13.8 mol/L, which is pure water's 55.3 shared among such clusters, each in the continuum.", "cluster": {"centre": "Si3", "centre's_charge": 0.42, "centre's_neighbours": [{"atoms": "Si3–N2", "group": "NH(Si), which leaves", "length_ang": 1.745, "bond_order": 0.82, "charge": -1.16, "hydrogen_bonds_accepted": 0}, {"atoms": "Si3–Si4", "group": "SiH₃", "length_ang": 2.355, "bond_order": 0.95, "charge": 0.36, "angle_from_the_leaving_atom": 111}, {"atoms": "Si3–Si5", "group": "SiH₃", "length_ang": 2.349, "bond_order": 0.98, "charge": 0.38, "angle_from_the_leaving_atom": 111}, {"atoms": "Si3–Si6", "group": "SiH₃", "length_ang": 2.351, "bond_order": 0.96, "charge": 0.38, "angle_from_the_leaving_atom": 110}], "highest_filled_eV": -8.79, "lowest_empty_eV": 0.885}, "etchant_with_its_waters": {"molecules": "4 H₂O", "highest_filled_eV": -11.552}}, "mechanism": "associative: the centre takes a new group, and the bond breaks afterwards", "lowest_path_found": [{"point": "the reactants' complex", "molecules": "Si₅H₁₃N + 4 H₂O", "free_energy_at_25_C_kJ_per_mol": {"ωB97M-V": 22.3, "PBE0-D3(BJ)": 19.0, "r²SCAN-D4": 20.1, "LC-ωPBE-D3(BJ)": 20.7, "ωB97M-V in C-PCM": 29.3}, "energy_without_thermal_terms_by_ωB97M-V_kJ_per_mol": -26.9, "centre": "Si2", "centre's_charge": 0.38, "centre's_neighbours": [{"atoms": "Si2–N5", "group": "NH(Si), which leaves", "length_ang": 1.763, "bond_order": 0.8, "charge": -1.14, "hydrogen_bonds_accepted": 1}, {"atoms": "Si2–Si1", "group": "SiH₃", "length_ang": 2.352, "bond_order": 0.97, "charge": 0.38, "angle_from_the_leaving_atom": 109}, {"atoms": "Si2–Si3", "group": "SiH₃", "length_ang": 2.355, "bond_order": 0.95, "charge": 0.37, "angle_from_the_leaving_atom": 112}, {"atoms": "Si2–Si4", "group": "SiH₃", "length_ang": 2.349, "bond_order": 0.97, "charge": 0.4, "angle_from_the_leaving_atom": 110}]}, {"point": "saddle 1", "what": "Between the two ends of its descents, Si2–O7 forms, H25 moves from O7 to O9 and H28 moves from O9 to O10.", "unstable_mode_per_cm": "676i", "that_mode_mostly_changes": ["O10–H28", "O9–H28"], "free_energy_at_25_C_kJ_per_mol": {"ωB97M-V": 102.1, "PBE0-D3(BJ)": 93.4, "r²SCAN-D4": 87.7, "LC-ωPBE-D3(BJ)": 104.0, "ωB97M-V in C-PCM": 111.4}, "energy_without_thermal_terms_by_ωB97M-V_kJ_per_mol": 53.1, "note": "By ωB97M-V, with the thermal terms, it lies under a neighbouring minimum, and so is no barrier from that side.", "centre": "Si2", "centre's_charge": 0.67, "centre's_neighbours": [{"atoms": "Si2–N5", "group": "NH(Si), which leaves", "length_ang": 1.794, "bond_order": 0.72, "charge": -1.12, "hydrogen_bonds_accepted": 1}, {"atoms": "Si2–Si1", "group": "SiH₃", "length_ang": 2.354, "bond_order": 0.93, "charge": 0.32, "angle_from_the_leaving_atom": 122}, {"atoms": "Si2–Si3", "group": "SiH₃", "length_ang": 2.356, "bond_order": 0.93, "charge": 0.32, "angle_from_the_leaving_atom": 124}, {"atoms": "Si2–Si4", "group": "SiH₃", "length_ang": 2.525, "bond_order": 0.73, "charge": 0.13, "angle_from_the_leaving_atom": 91}, {"atoms": "Si2–O7", "group": "OH", "length_ang": 1.877, "bond_order": 0.39, "charge": -0.87, "hydrogen_bonds_accepted": 1, "angle_from_the_leaving_atom": 85}], "other_changing_bonds": [{"atoms": "O7–H25", "length_ang": 1.485, "bond_order": 0.22}, {"atoms": "O9–H25", "length_ang": 1.049, "bond_order": 0.62}, {"atoms": "O9–H28", "length_ang": 1.197, "bond_order": 0.43}, {"atoms": "O10–H28", "length_ang": 1.226, "bond_order": 0.41}]}, {"point": "intermediate 1", "what": "an adduct", "molecules": "Si₅H₁₄NO⁻ + H₃O⁺ + 2 H₂O", "free_energy_at_25_C_kJ_per_mol": {"ωB97M-V": 102.3, "PBE0-D3(BJ)": 95.0, "r²SCAN-D4": 90.9, "LC-ωPBE-D3(BJ)": 105.8, "ωB97M-V in C-PCM": 112.0}, "energy_without_thermal_terms_by_ωB97M-V_kJ_per_mol": 46.4, "centre": "Si2", "centre's_charge": 0.68, "centre's_neighbours": [{"atoms": "Si2–N5", "group": "NH(Si), which leaves", "length_ang": 1.814, "bond_order": 0.69, "charge": -1.1, "hydrogen_bonds_accepted": 1}, {"atoms": "Si2–Si1", "group": "SiH₃", "length_ang": 2.352, "bond_order": 0.93, "charge": 0.32, "angle_from_the_leaving_atom": 121}, {"atoms": "Si2–Si3", "group": "SiH₃", "length_ang": 2.358, "bond_order": 0.93, "charge": 0.32, "angle_from_the_leaving_atom": 125}, {"atoms": "Si2–Si4", "group": "SiH₃", "length_ang": 2.54, "bond_order": 0.72, "charge": 0.12, "angle_from_the_leaving_atom": 89}, {"atoms": "Si2–O7", "group": "OH", "length_ang": 1.834, "bond_order": 0.43, "charge": -0.9, "hydrogen_bonds_accepted": 1, "angle_from_the_leaving_atom": 85}]}, {"point": "saddle 2", "what": "Between the two ends of its descents, Si2–N5 breaks and H24 moves from O7 to N5.", "unstable_mode_per_cm": "586i", "that_mode_mostly_changes": ["N5–H24", "O7–H24"], "free_energy_at_25_C_kJ_per_mol": {"ωB97M-V": 97.3, "PBE0-D3(BJ)": 88.6, "r²SCAN-D4": 83.9, "LC-ωPBE-D3(BJ)": 99.0, "ωB97M-V in C-PCM": 104.8}, "energy_without_thermal_terms_by_ωB97M-V_kJ_per_mol": 48.1, "note": "By ωB97M-V, with the thermal terms, it lies under a neighbouring minimum, and so is no barrier from that side.", "centre": "Si2", "centre's_charge": 0.67, "centre's_neighbours": [{"atoms": "Si2–N5", "group": "NH(Si), which leaves", "length_ang": 1.839, "bond_order": 0.65, "charge": -1.05, "hydrogen_bonds_accepted": 1}, {"atoms": "Si2–Si1", "group": "SiH₃", "length_ang": 2.529, "bond_order": 0.73, "charge": 0.13, "angle_from_the_leaving_atom": 89}, {"atoms": "Si2–Si3", "group": "SiH₃", "length_ang": 2.36, "bond_order": 0.93, "charge": 0.33, "angle_from_the_leaving_atom": 126}, {"atoms": "Si2–Si4", "group": "SiH₃", "length_ang": 2.35, "bond_order": 0.94, "charge": 0.33, "angle_from_the_leaving_atom": 120}, {"atoms": "Si2–O10", "group": "OH", "length_ang": 1.825, "bond_order": 0.43, "charge": -0.9, "hydrogen_bonds_accepted": 1, "angle_from_the_leaving_atom": 84}], "other_changing_bonds": [{"atoms": "N5–H24", "length_ang": 1.401, "bond_order": 0.34}, {"atoms": "O7–H24", "length_ang": 1.141, "bond_order": 0.5}]}, {"point": "the products' complex", "molecules": "Si₄H₁₀O + SiH₅N + 3 H₂O", "free_energy_at_25_C_kJ_per_mol": {"ωB97M-V": -0.7, "PBE0-D3(BJ)": -3.4, "r²SCAN-D4": -8.2, "LC-ωPBE-D3(BJ)": 1.0, "ωB97M-V in C-PCM": 3.9}, "energy_without_thermal_terms_by_ωB97M-V_kJ_per_mol": -52.5, "centre": "Si2", "centre's_charge": 0.51, "centre's_neighbours": [{"atoms": "Si2–N5", "group": "NH₂(Si), which leaves", "length_ang": 4.343, "bond_order": 0, "charge": -1.0, "hydrogen_bonds_accepted": 1}, {"atoms": "Si2–Si1", "group": "SiH₃", "length_ang": 2.354, "bond_order": 0.96, "charge": 0.36}, {"atoms": "Si2–Si3", "group": "SiH₃", "length_ang": 2.35, "bond_order": 0.97, "charge": 0.38}, {"atoms": "Si2–Si4", "group": "SiH₃", "length_ang": 2.358, "bond_order": 0.95, "charge": 0.34}, {"atoms": "Si2–O7", "group": "OH", "length_ang": 1.67, "bond_order": 0.75, "charge": -0.89, "hydrogen_bonds_accepted": 1}]}], "barrier": {"at_25_C_kJ_per_mol": {"ωB97M-V": 102.3, "PBE0-D3(BJ)": 95.0, "r²SCAN-D4": 90.9, "LC-ωPBE-D3(BJ)": 105.8, "ωB97M-V in C-PCM": 112.0}, "range_over_the_methods_kJ_per_mol": 21.1, "that_range_as_percent_of_ωB97M-V's_barrier": 21, "by_ωB97M-V_it_runs": "from the separate reactants to intermediate 1", "its_parts_by_ωB97M-V_kJ_per_mol": {"energy_in_a_vacuum": 70.7, "the_continuum": -24.3, "zero_point_energy": 6.2, "thermal_enthalpy": -2.7, "minus_T_times_entropy": 52.3}, "the_same_rise_by_the_structures'_B3LYP-D4_kJ_per_mol": 117.0}, "rates": [{"celsius": 25, "barrier_by_ωB97M-V_kJ_per_mol": 102.3, "log10_of_the_rate_per_second_in_pure_water": {"ωB97M-V": -5.1, "PBE0-D3(BJ)": -3.9, "r²SCAN-D4": -3.1, "LC-ωPBE-D3(BJ)": -5.7, "ωB97M-V in C-PCM": -6.8}}, {"celsius": 80, "barrier_by_ωB97M-V_kJ_per_mol": 112.3, "log10_of_the_rate_per_second_in_pure_water": {"ωB97M-V": -3.7, "PBE0-D3(BJ)": -2.6, "r²SCAN-D4": -2.0, "LC-ωPBE-D3(BJ)": -4.2, "ωB97M-V in C-PCM": -5.1}}, {"celsius": 160, "barrier_by_ωB97M-V_kJ_per_mol": 127.2, "log10_of_the_rate_per_second_in_pure_water": {"ωB97M-V": -2.4, "PBE0-D3(BJ)": -1.4, "r²SCAN-D4": -0.9, "LC-ωPBE-D3(BJ)": -2.7, "ωB97M-V in C-PCM": -3.5}}], "another_path": {"mechanism": "direct: no adduct of the new group was found to lie on the path", "points": ["the reactants' complex", {"point": "saddle 3", "what": "Between the two ends of its descents, Si2–O10 forms, Si2–N5 breaks, H24 moves from O7 to N5, H27 moves from O8 to O7, H28 moves from O9 to O8 and H31 moves from O10 to O9.", "unstable_mode_per_cm": "482i", "that_mode_mostly_changes": ["O8–H27", "O7–H27"], "free_energy_at_25_C_kJ_per_mol": {"ωB97M-V": 103.8, "PBE0-D3(BJ)": 93.6, "r²SCAN-D4": 87.6, "LC-ωPBE-D3(BJ)": 105.0, "ωB97M-V in C-PCM": 113.5}, "energy_without_thermal_terms_by_ωB97M-V_kJ_per_mol": 53.5, "centre": "Si2", "centre's_charge": 0.7, "centre's_neighbours": [{"atoms": "Si2–N5", "group": "NH(Si), which leaves", "length_ang": 1.804, "bond_order": 0.7, "charge": -1.11, "hydrogen_bonds_accepted": 1}, {"atoms": "Si2–Si1", "group": "SiH₃", "length_ang": 2.554, "bond_order": 0.7, "charge": 0.1, "angle_from_the_leaving_atom": 89}, {"atoms": "Si2–Si3", "group": "SiH₃", "length_ang": 2.354, "bond_order": 0.93, "charge": 0.31, "angle_from_the_leaving_atom": 121}, {"atoms": "Si2–Si4", "group": "SiH₃", "length_ang": 2.356, "bond_order": 0.93, "charge": 0.3, "angle_from_the_leaving_atom": 124}, {"atoms": "Si2–O10", "group": "OH", "length_ang": 1.827, "bond_order": 0.43, "charge": -0.89, "hydrogen_bonds_accepted": 1, "angle_from_the_leaving_atom": 86}], "other_changing_bonds": [{"atoms": "N5–H24", "length_ang": 1.659, "bond_order": 0.17}, {"atoms": "O7–H24", "length_ang": 1.03, "bond_order": 0.66}, {"atoms": "O7–H27", "length_ang": 1.178, "bond_order": 0.45}, {"atoms": "O8–H27", "length_ang": 1.24, "bond_order": 0.39}, {"atoms": "O8–H28", "length_ang": 1.022, "bond_order": 0.66}, {"atoms": "O9–H28", "length_ang": 1.558, "bond_order": 0.18}]}, "the products' complex"], "barrier_at_25_C_kJ_per_mol": {"ωB97M-V": 103.8, "PBE0-D3(BJ)": 93.6, "r²SCAN-D4": 87.6, "LC-ωPBE-D3(BJ)": 105.0, "ωB97M-V in C-PCM": 113.5}}, "net_reaction": {"about": "That bond's reaction with the neutral reagent, between separate molecules in the continuum with no explicit water, each at 1 mol/L but for water, which is pure. Against eight measured equilibria, ωB97M-V's net reactions are 28 kJ/mol (109%) too favourable for the four in which HF replaces a borate's OH, and 6 (47%) off on average for the rest.", "smiles": "O + [SiH3]N[Si]([SiH3])([SiH3])[SiH3] >> N[SiH3] + O[Si]([SiH3])([SiH3])[SiH3]", "free_energy_at_25_C_kJ_per_mol": {"ωB97M-V": -26.6, "PBE0-D3(BJ)": -21.7, "r²SCAN-D4": -29.3, "LC-ωPBE-D3(BJ)": -19.9, "CCSD(T)": -23.5, "ωB97M-V in C-PCM": -31.4}, "energy_without_thermal_terms_by_ωB97M-V_kJ_per_mol": -10.0}, "other_saddles_or_held_points": {"about": "These are the structures' own B3LYP-D4 energies, with no thermal terms, above the reactants' complex. None is on the paths above.", "list": [{"between": ["the products' complex", "an adduct"], "is_a_saddle": true, "energy_kJ_per_mol": 70.5, "changing_bonds_ang": ["Si–Si 2.47", "Si–N 2.06"]}, {"between": ["the reactants' complex", "an adduct"], "is_a_saddle": true, "energy_kJ_per_mol": 81.7, "changing_bonds_ang": ["Si–O 2.46"]}]}, "starts_in_the_search": 10155, "series": ["Si–NHSiH₃, with NH₂ or SiH₃ on the centre, in which what changes is the number of SiH₃ groups on the centre", "Si(SiH₃)₃–NHSiH₃ with each etchant"], "structures_ang": {"the separate cluster": ["Si -0.941 2.638 -0.330", "N -0.769 1.188 0.594", "Si 0.033 -0.312 0.204", "Si 2.087 -0.511 1.338", "Si 0.481 -0.467 -2.097", "Si -1.334 -2.131 0.796", "H -2.279 3.240 -0.095", "H 0.078 3.673 -0.004", "H -0.792 2.283 -1.761", "H -1.075 1.261 1.568", "H 3.019 0.579 0.936", "H 1.884 -0.416 2.810", "H 2.740 -1.815 1.044", "H 1.115 -1.794 -2.326", "H -0.758 -0.390 -2.915", "H 1.423 0.585 -2.562", "H -0.614 -3.415 0.575", "H -1.713 -2.051 2.234", "H -2.585 -2.147 -0.010"], "the reactants' complex": ["Si -0.317 -0.798 -1.873", "Si 1.128 0.868 -1.055", "Si 1.787 2.223 -2.865", "Si 3.052 -0.139 -0.158", "N 0.307 1.793 0.201", "Si -1.299 2.461 0.073", "O 0.396 -2.742 1.713", "O -2.290 -3.239 1.328", "O -2.834 -0.647 2.048", "O -0.175 -0.119 2.404", "H 0.509 -1.833 -2.550", "H -1.282 -0.256 -2.866", "H -1.079 -1.437 -0.770", "H 2.789 3.238 -2.438", "H 0.612 2.944 -3.427", "H 2.388 1.396 -3.945", "H 3.854 -0.715 -1.269", "H 3.880 0.878 0.546", "H 2.722 -1.223 0.803", "H 0.946 2.376 0.751", "H -2.140 1.443 -0.598", "H -1.820 2.752 1.430", "H -1.346 3.713 -0.728", "H -0.533 -3.003 1.496", "H 0.882 -2.807 0.878", "H -2.532 -3.343 0.396", "H -2.580 -2.323 1.567", "H -1.896 -0.384 2.236", "H -3.301 -0.549 2.891", "H 0.127 -1.014 2.118", "H 0.047 0.485 1.663"], "saddle 1": ["Si -1.795 1.804 -2.155", "Si -0.443 0.610 -0.643", "Si 0.424 1.944 1.095", "Si 1.549 1.307 -2.029", "N -0.031 -1.118 -0.890", "Si -1.266 -2.299 -1.264", "O -1.888 -0.047 0.358", "O 2.916 -0.757 2.569", "O -1.318 -1.190 2.539", "O 0.760 -2.023 1.640", "H -1.877 1.080 -3.457", "H -1.182 3.132 -2.449", "H -3.207 2.066 -1.736", "H 0.369 3.375 0.674", "H 1.869 1.659 1.355", "H -0.257 1.861 2.423", "H 1.388 1.155 -3.517", "H 2.794 0.511 -1.739", "H 1.997 2.732 -1.872", "H 0.814 -1.271 -1.441", "H -1.844 -2.921 -0.050", "H -2.372 -1.746 -2.085", "H -0.600 -3.372 -2.052", "H -2.596 0.604 0.476", "H -1.629 -0.678 1.678", "H 2.933 0.141 2.198", "H 3.745 -1.165 2.272", "H -0.251 -1.612 2.197", "H -1.186 -0.522 3.232", "H 0.612 -1.715 0.696", "H 1.572 -1.545 1.977"], "intermediate 1": ["Si -1.774 1.791 -2.173", "Si -0.507 0.619 -0.575", "Si 0.305 1.992 1.162", "Si 1.563 1.294 -1.882", "N -0.061 -1.122 -0.819", "Si -1.321 -2.285 -1.213", "O -1.931 -0.047 0.370", "O 3.035 -0.844 2.211", "O -1.290 -1.197 2.682", "O 0.824 -2.003 1.516", "H -1.788 1.051 -3.469", "H -1.145 3.116 -2.451", "H -3.206 2.057 -1.833", "H 0.324 3.406 0.686", "H 1.720 1.672 1.522", "H -0.456 1.984 2.449", "H 1.491 1.088 -3.372", "H 2.791 0.513 -1.496", "H 2.003 2.724 -1.753", "H 0.757 -1.256 -1.416", "H -1.908 -2.896 0.001", "H -2.402 -1.708 -2.048", "H -0.659 -3.363 -1.997", "H -2.635 0.603 0.506", "H -1.613 -0.724 1.856", "H 2.993 0.105 2.001", "H 3.787 -1.181 1.696", "H 0.050 -1.700 2.128", "H -1.171 -0.504 3.350", "H 0.540 -1.650 0.570", "H 1.684 -1.533 1.789"], "saddle 2": ["Si -1.307 -0.970 2.158", "Si 0.547 -0.636 0.471", "Si -0.692 -2.037 -0.969", "Si 1.978 -1.809 1.921", "N 0.340 1.182 0.653", "Si 1.810 2.174 0.709", "O -0.937 2.018 -1.379", "O -3.357 0.986 -1.436", "O 0.783 0.927 -3.005", "O 1.800 -0.175 -0.774", "H -0.970 -0.633 3.586", "H -1.863 -2.361 2.245", "H -2.516 -0.117 1.883", "H -0.183 -2.189 -2.365", "H -2.118 -1.609 -1.094", "H -0.737 -3.405 -0.375", "H 3.297 -2.235 1.360", "H 2.284 -0.983 3.125", "H 1.295 -3.040 2.414", "H -0.281 1.433 1.426", "H 2.194 2.636 -0.641", "H 1.462 3.364 1.530", "H 2.938 1.474 1.362", "H -0.399 1.638 -0.447", "H -1.860 1.614 -1.407", "H -0.395 1.631 -2.141", "H -3.285 0.029 -1.279", "H 1.226 0.466 -2.236", "H 0.457 0.217 -3.578", "H 2.389 -0.905 -1.016", "H -3.900 1.316 -0.702"], "the products' complex": ["Si -0.224 2.390 2.113", "Si 1.010 1.536 0.300", "Si 3.040 2.705 0.105", "Si -0.232 1.891 -1.673", "N -2.622 -0.840 0.450", "Si -2.567 -1.541 -1.146", "O 1.382 -0.076 0.525", "O -0.283 -1.667 1.778", "O 1.716 -1.935 -1.474", "O 0.486 -3.798 0.165", "H 0.506 2.217 3.397", "H -1.542 1.710 2.228", "H -0.464 3.842 1.895", "H 2.761 4.150 -0.104", "H 3.863 2.553 1.335", "H 3.833 2.206 -1.051", "H -1.657 1.494 -1.518", "H -0.197 3.340 -2.012", "H 0.342 1.126 -2.813", "H -3.436 -1.094 1.014", "H -2.848 -2.988 -0.993", "H -3.545 -0.964 -2.107", "H -1.207 -1.343 -1.697", "H 1.645 -1.199 -0.820", "H 0.737 -0.656 1.043", "H -1.151 -1.404 1.367", "H -0.038 -2.503 1.315", "H -2.507 0.174 0.503", "H 1.073 -1.710 -2.164", "H 0.966 -3.212 -0.470", "H 1.159 -4.404 0.509"], "saddle 3": ["Si 2.220 -0.814 1.834", "Si 0.103 -0.925 0.409", "Si -0.296 -3.036 1.368", "Si 1.534 -0.959 -1.463", "N -0.460 0.591 1.209", "Si -2.169 0.943 1.400", "O 0.707 2.628 -0.099", "O 0.122 2.540 -2.442", "O -1.800 0.825 -2.572", "O -1.452 -0.841 -0.547", "H 2.023 -1.076 3.305", "H 2.885 0.538 1.830", "H 3.336 -1.750 1.468", "H -1.335 -3.891 0.712", "H -0.739 -2.873 2.785", "H 0.958 -3.844 1.409", "H 2.419 -2.158 -1.382", "H 2.446 0.224 -1.486", "H 0.884 -1.003 -2.808", "H 0.049 0.814 2.066", "H -2.983 -0.219 1.833", "H -2.243 1.962 2.485", "H -2.763 1.544 0.186", "H 0.248 1.840 0.379", "H 1.665 2.504 0.023", "H 0.859 2.206 -2.980", "H 0.458 2.576 -1.249", "H -0.637 1.861 -2.527", "H -2.647 1.273 -2.426", "H -1.708 -1.690 -0.936", "H -1.686 0.207 -1.787"]}, "run_times": ["search by a learned potential (OrbMol-v2) plus a model of solvation (31 atoms): 650 s on 32 vCPUs (AMD EPYC).", "convergence of saddles, with the descents to their ends, by B3LYP-D4 in C-PCM water, in PySCF, 8 runs (31 atoms): 632 to 1,427 s each on 16 vCPUs (AMD EPYC, Intel Xeon).", "relaxation of the lowest candidates by B3LYP-D4 in C-PCM water, in PySCF, 4 runs (31 atoms): 45 to 604 s each on 16 vCPUs (AMD EPYC).", "vibrations by B3LYP-D4 in C-PCM water, in PySCF, 7 runs (31 atoms): 707 to 859 s each on 32 vCPUs (AMD EPYC, Intel Xeon).", "def2-TZVPD single points in PySCF, in four functionals in SMD water, and in ωB97M-V also in C-PCM and a vacuum, 16 runs (3 to 31 atoms): 18 to 1,550 s each on 4 vCPUs (AMD EPYC).", "search by a learned potential (OrbMol-v2) plus a model of solvation, 3 runs (12 to 19 atoms): 21 to 287 s each on 16 vCPUs (AMD EPYC).", "relaxation of the lowest candidates by B3LYP-D4 in C-PCM water, in PySCF (19 atoms): 248 s on 8 vCPUs (AMD EPYC).", "vibrations by B3LYP-D4 in C-PCM water, in PySCF, 2 runs (15 to 19 atoms): 125 to 286 s each on 16 vCPUs (AMD EPYC, Intel Xeon).", "relaxation of the lowest candidates by B3LYP-D4 in C-PCM water, in PySCF, 4 runs (3 to 15 atoms): 17 to 133 s each on 4 vCPUs (AMD EPYC).", "vibrations by B3LYP-D4 in C-PCM water, in PySCF, 3 runs (3 to 12 atoms): 7 to 235 s each on 4 vCPUs (AMD EPYC, Intel Xeon).", "search by a learned potential (OrbMol-v2) plus a model of solvation, 2 runs (3 to 7 atoms): 10 to 22 s each on 4 vCPUs (AMD EPYC)."]}